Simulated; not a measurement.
{"formula": "BaLaAs2S6", "space_group": "P2_1/c", "property": "refractive index and optical absorption", "method": {"name": "r²SCAN+rVV10 by independent particles, moved to HSE06's gap, without excitons, local fields, phonons or spin–orbit coupling", "program": "dft", "known_error": "In our tests on 54 crystals with direct gaps over 1.2 eV, it missed the refractive index measured below the gap by 3% on average, while Abbe numbers were about a quarter too high, and absorption near the edge was often only half the measured."}, "notes": ["Local fields, which are strong in a molecule or a molecular ion, would lower the index most along its bonds, and can halve the birefringence. r²SCAN+rVV10 misplaces the f levels of La, so the transitions from or to them are unreliable.", "The onsets share the error of HSE06's gap. In our tests on 150 semiconductors to which it gave 1 to 4 eV, HSE06 missed the measured gap by 0.3 eV on average, and was up to about 1 eV too narrow in ionic ones.", "Coordinates of k are in the reciprocal axes of the conventional cell.", "The remaining notes are on the crystal's structure and ground state.", "The gap in r²SCAN+rVV10 is typically 20 to 30% too narrow, by our tests."], "caution": "Some of these results are doubtful; see the notes after them.", "structure": {"cell": {"a": 4.368, "b": 14.414, "c": 15.659, "beta": 93.63}, "sites": [["Ba", "4e", 0.2338, 0.1939, 0.1816], ["La", "4e", 0.2881, 0.1303, 0.9064], ["As", "4e", 0.3423, 0.5431, 0.8042], ["As", "4e", 0.3821, 0.6402, 0.0142], ["S", "4e", 0.1578, 0.0106, 0.0536], ["S", "4e", 0.2394, 0.1685, 0.3869], ["S", "4e", 0.2466, 0.6757, 0.7229], ["S", "4e", 0.2662, 0.7108, 0.4712], ["S", "4e", 0.2942, 0.0989, 0.5949], ["S", "4e", 0.3291, 0.5226, 0.2835]], "relaxed_in": "r²SCAN+rVV10", "starting_structure": "a guess, made by putting other elements into another crystal's structure, and relaxing or resizing it with learned potentials"}, "values": {"refractive_index_at_long_wavelengths": 2.59, "electronic_permittivity": 6.72, "refractive_index_at_589_nm": 2.79, "refractive_index_at_589_nm_by_polarisation": {"along b": 2.71, "at 29° from a": 2.72, "at 33° from c": 2.93}, "birefringence_at_long_wavelengths": 0.18, "birefringence_at_589_nm": 0.223, "abbe_number": null, "onset_of_direct_absorption_at_1_per_μm_eV": 2.92, "onset_above_band_gap_eV": 0.57, "onset_of_direct_absorption_at_10_per_μm_eV": 3.3, "direct_absorption_at_589_nm_per_μm": 0, "efficiency_of_an_ideal_solar_cell_0.5_μm_thick_by_direct_absorption_percent": 4.4}, "ground_state": {"method": "r²SCAN+rVV10", "program": "dft", "energy_above_hull_meV_per_atom": 0, "magnetic_order": "none"}, "notes_on_the_results": {"notes": ["Every transition is moved up by 0.58 eV, which makes the least direct gap 2.84 eV, as in HSE06. The band gap in HSE06 is 2.35 eV, and without phonons nothing is absorbed between the two.", "The transition across r²SCAN+rVV10's least direct gap, at a point near k = (0.49, 0, 0.31), is weak: its Kane energy 2|p|²/m is 0.07 eV, as a mean over polarisations. The first transition at that point whose mean Kane energy is 1 eV or more lies 0.70 eV higher.", "Some polarisation reaches 1 per μm at 2.91 eV, and at 3.01 eV all of them do, a spread of 0.10 eV. The first polarisation lies along a and the last along c, 87° apart.", "Up to 10 eV, the mean ε₂, smoothed by 0.1 eV, has peaks of 9.0 at 4.8 eV and 8.9 at 6.9 eV.", "The mean index rises by 0.1855 from 656 to 486 nm, for an Abbe number of 9.6, which doesn't count, since with phonons the crystal would absorb some of that light across its indirect gap.", "Sunlight (AM1.5G) offers 8.2 mA/cm² above the band gap of 2.35 eV, of which a film 500 nm thick on a mirror, with no reflection at its front, absorbs 2.4 by direct transitions. With only the radiative loss of a perfect absorber with that gap, a film's efficiency would be 4.4%. With so indirect a gap a real film also absorbs with a phonon's help, as silicon does, and could be far more efficient."]}, "run_times": {"this_property": ["HSE06 single point with band energies (40 atoms, 6 k-points, bands at 8 k-points): 40 s on 32 vCPUs (AMD EPYC).", "r²SCAN+rVV10 single point with independent-particle optics (40 atoms, 24 k-points, 421 bands, k·p interpolation between the k-points): 1.9 min on 16 vCPUs (AMD EPYC).", "r²SCAN+rVV10 single point with independent-particle optics (40 atoms, 24 k-points, 1 k-point for the optics, 137 empty bands): 59 s on 16 vCPUs (AMD EPYC).", "Together these used 68 vCPU-minutes."]}}